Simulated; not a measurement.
{"formula": "IrAuSn2", "space_group": "P-3m1", "property": "optical response and colour of a metal", "method": {"name": "r²SCAN", "program": "dft", "known_error": "In our tests on 21 metals, its reflectance near 633 nm missed the measured one by 4 percentage points in the median, but by 19 to 28 in copper, TiN and AuAl₂, and in an earlier test by 38 in VN."}, "notes": ["The spectrum is that of independent particles, without local fields or spin–orbit coupling. The free electrons' damping isn't calculated, but taken as 0.1 eV. The transitions between bands are smeared by 0.1 eV, and their lifetimes, which would smooth peaks and dips, are left out.", "A reflectance is a flat surface's at normal incidence, and the colour is that of its mirror reflection in daylight. They and ε are means over polarisations. The film is free-standing and has that mean ε, and the sunlight is AM1.5G. The sphere is far smaller than the wavelength, and a value for a range is a mean over photon energy.", "r²SCAN puts the filled d bands of Au too high, so any transitions from them begin too low, in a true metal by some tenths of an eV.", "The lowest plasmon is taken as the first energy at which ε₁ rises through zero with an ε₂ under 2, or under 5 if that zero is sharp. The strongest peak of energy loss can lie far higher. Over 8 eV ε₁ often grazes zero, so the plasmon can be many eV wide, and another zero could have counted. Its energy hasn't been tested against measurement."], "structure": {"cell": {"a": 4.194, "c": 5.506}, "sites": [["Ir", "1a", 0, 0, 0], ["Au", "1b", 0, 0, 0.5], ["Sn", "2d", "1/3", "2/3", 0.2186]], "relaxed_in": "r²SCAN", "starting_structure": "a calculated one from the Open Quantum Materials Database"}, "values": {"unscreened_plasma_energy_of_free_electrons_eV": 6.53, "least_unscreened_plasma_energy_over_polarisations_eV": 4.43, "polarisation_of_plasmon_and_onset": "across c", "lowest_plasmon_eV": 14.54, "interband_onset_eV": null, "reflectance_percent": {"450 nm": 54, "550 nm": 56, "633 nm": 57, "650 nm": 57}, "permittivity_at_633_nm": {"ε1": -4.1, "ε2": 17}, "interband_ε2": {"0.5 eV": 22, "0.75 eV": 19, "1 eV": 19, "1.25 eV": 20, "1.5 eV": 22, "2 eV": 16, "3 eV": 11, "5 eV": 9.0}, "plasmonic_quality_−ε1/ε2_at_633_nm": 0.25, "colour_CIELAB": {"L*": 80, "a*": -1, "b*": 2, "C*": 2}, "sunlight_absorbed_by_an_opaque_piece_percent": 38, "daylight_through_a_10_nm_film_percent": 27, "width_of_hyperbolic_range_eV": 0.0, "absorption_of_a_small_sphere_in_water_um2_per_um3": {"400 to 700 nm": 17, "700 to 1350 nm": 6.1}, "mean_interband_ε2_from_800_to_2500_nm": 20}, "ground_state": {"method": "r²SCAN", "program": "dft", "energy_above_hull_meV_per_atom": 4, "magnetic_order": "none"}, "notes_on_the_results": {"notes": ["The free electrons' plasma energy is 6.53 eV (7.4 across c and 4.4 along c). The plasmon is given for light polarised across c, where the crystal conducts best. With the transitions between bands, the lowest plasmon lies at 14.54 eV, where that polarisation's ε₁ rises through zero and ε₂, with the free electrons' part, is 1.3.", "Up to 8 eV, the mean ε₂ of the transitions between bands has a local peak of 22 at 1.4 eV. For light polarised across c, the ε₂ of the transitions between bands is already over 1 at 0.3 eV, the lowest energy that is looked at, so no onset is given. A clear window, in which it stays under 1 just above the plasmon, is looked for only where the plasmon lies under 5 eV.", "At 633 nm, by axis, ε is −10 + 19i across c and 8.6 + 13i along c. Depending on the polarisation, it reflects 65% across c and 40% along c, a contrast of 25 points.", "Between 0.5 and 5 eV, a small sphere of it in water absorbs with its most prominent peak at 1.25 eV, where its cross-section for each volume is 9.1 μm² per μm³ and ε is −2.5 + 6.7i for the polarisation that absorbs most. By 5 eV that cross-section has risen further, to 64. The sphere's plasmon needs ε₁ near −3.5 and a small ε₂.", "From 1.31 eV to 4.78 eV, ε₁ is negative for one polarisation and positive for another. But to count as hyperbolic it has to be larger in size than ε₂ in both, and no such range is 0.05 eV wide. Within that stretch it comes nearest at 1.72 eV, where ε is −15 + 22i across c and 8.2 + 10i along c."]}, "run_times": {"this_property": ["r²SCAN single point with independent-particle optics (4 atoms, 864 k-points, 30 empty bands): 7.1 min on 4 vCPUs (AMD EPYC)."]}}